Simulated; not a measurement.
{"formula": "Sr2NiRh2", "space_group": "Cmce", "property": "plasma frequency and Fermi velocity", "method": {"name": "r²SCAN", "program": "The DFT code and BoltzTraP2 26.3.1", "known_error": "In our tests on 28 metals, its plasma frequencies missed the measured ones by 13% in the median and were mostly too high, most of all in the magnets Fe and FeSn, at 1.7 and 2.6 times the measured."}, "notes": ["BoltzTraP2 interpolated the bands from 1512 irreducible k-points. The sums over the Fermi surface are at 300 K, without spin–orbit coupling. The plasma frequency is Drude's, unscreened. All electrons are taken to have one mean free path λ, which isn't calculated. Correlations that make electrons heavier are left out.", "These are the figures of the magnetic order that is given, and can change much with that order.", "The remaining notes are on the crystal's structure and ground state.", "r²SCAN can give a metal moments that are too large, or that the real one lacks, and can choose the wrong order."], "caution": "The crystal's structure or ground state is in some doubt; see the notes after the results.", "values": {"plasma_frequency_eV": 3.18, "rms_fermi_velocity_1e5_m_per_s": 4.2, "resistivity_times_mean_free_path_1e-16_ohm_m2": 23.6, "lowest_plasma_frequency_eV": 0.36, "highest_plasma_frequency_eV": 4.6, "resistivity_times_mean_free_path_along_best_axis_1e-16_ohm_m2": 13.4, "resistivity_times_mean_free_path_along_worst_axis_1e-16_ohm_m2": null}, "structure": {"cell": {"a": 5.304, "b": 10.501, "c": 7.853}, "sites": [["Sr", "8f", 0, 0.157, 0.4066], ["Ni", "4a", 0, 0, 0], ["Rh", "8e", 0.25, 0.419, 0.25]], "relaxed_in": "r²SCAN", "starting_structure": "a calculated one, made by putting other elements into a structure from the Materials Project or the Crystallography Open Database and relaxing it with the learned potential PET-OMat"}, "ground_state": {"method": "r²SCAN", "program": "dft", "energy_above_hull_meV_per_atom": 11, "magnetic_order": "antiferromagnetic", "kind_of_order_is_decided_in_this_method": false}, "notes_on_the_results": {"notes": ["The plasma frequency is 4.60 eV along a, 3.01 along c and 0.36 along b, with a root mean square of 3.18. On their own k-mesh, these sums have 0.48 states per eV and atom at the Fermi level.", "The resistivity times λ is 13.4 × 10⁻¹⁶ Ω m² along a, 19.3 along c and 1500 along b, with a harmonic mean of 23.6. A product of over 999 isn't given as a value, since it is only rough, and the k-mesh's noise can make it far too low.", "The remaining notes are on the crystal's structure and ground state.", "The magnetic order is undecided, since the lowest states are too close to rank with confidence."]}, "run_times": {"this_property": ["r²SCAN single point with band energies, 18 runs (20 atoms, 240 k-points, spin-polarised): from 52 s (bands at 45 k-points) to 2.2 min (bands at 160 k-points) on 16 vCPUs (AMD EPYC), summing to 27 min.", "BoltzTraP2, band interpolation and Boltzmann transport, 5 runs (20 atoms, 30 bands): from 4 s (45 irreducible k-points) to 22 s (1,512 irreducible k-points) on 4 vCPUs (AMD EPYC), summing to 42 s.", "Together these used 7.3 vCPU-hours."]}}